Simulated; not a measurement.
{"formula": "Zn4Se3S", "space_group": "R3m", "property": "point defect", "of": {"defect": "F on S's site"}, "method": {"name": "HSE06 supercell at one k-point, with the atoms held where r²SCAN left them after a search in PBEsol, and corrected for its size", "program": "VASP 6.6.1, with our DFT code for the band gap and the permittivities, and pydefect 0.10.1 for the correction", "known_error": "Twenty donors' levels were 0.13 eV from measured ones on average, but the eight deeper than 0.1 eV were 0.3 off and the worst 1.2."}, "notes": ["Charges from +1 to −1 were calculated, in a supercell of 56 atoms whose images lie 10.5 Å apart. There, at one mean-value k-point, away from Γ, VASP relaxed twelve defect structures with PBEsol, and then, with r²SCAN, the best at each charge that the defect held. A relaxation stops, often at its first step in the second functional, once it is predicted to gain under 4 meV more in the first or 8 meV in the second, and that gain is counted. One that runs out of steps may have up to 50 meV left. The size correction (after Kumagai and Oba) uses a static permittivity of 9.2 to 9.3 by axis.", "Only the nearest neighbours are listed, so longer bonds may be left out.", "The remaining notes are on the crystal's structure and ground state.", "The gap in r²SCAN is typically 20 to 30% too narrow, by our tests."], "caution": "Some of these results are doubtful; see the notes after them.", "values": {"host_band_gap_eV": 2.47, "stable_charges": [1, -1], "transition_levels": [{"charges": "+1/-1", "above_valence_band_eV": 2.01, "below_conduction_band_eV": 0.46}]}, "structure": {"cell": {"a": 3.957, "c": 38.791}, "sites": [["Zn", "3a", 0, 0, 0], ["Zn", "3a", 0, 0, 0.2482], ["Zn", "3a", 0, 0, 0.4966], ["Zn", "3a", 0, 0, 0.7448], ["Se", "3a", 0, 0, 0.3114], ["Se", "3a", 0, 0, 0.5598], ["Se", "3a", 0, 0, 0.8081], ["S", "3a", 0, 0, 0.0602]], "relaxed_in": "r²SCAN", "starting_structure": "a calculated one from the Alexandria database"}, "ground_state": {"method": "r²SCAN", "program": "our DFT code", "energy_above_hull_meV_per_atom": 9, "magnetic_order": "none"}, "notes_on_the_results": {"notes": ["VASP then ran HSE06 on four of the defect's structures and on the perfect cell, with the atoms held. Those are the states that were stable in r²SCAN or might become so, and the hybrid hasn't tested any other charge. The valence-band top is the perfect cell's highest level, moved by r²SCAN's step from its k-point to the true top, and the gap of 2.5 eV is HSE06's by our DFT code.", "As the Fermi level rises through the gap, the defect's charge goes from +1 to −1. (+1/−1) lies 2.01 eV above the valence-band top and 0.46 eV below the conduction-band bottom. It takes more than one electron at once (negative U), and there the charge 0 lies 0.38 eV higher.", "Counting from the valence-band top, the study from r²SCAN's energies, in the same gap, has (+1/−1) at 1.86 eV.", "At a charge of +1, it has 3 Zn at 2.17 to 2.27 Å, where S had 4 Zn at 2.33 to 2.39 Å (of which 1 Zn is now 3.63 Å away), and lies 0.6 Å off the site. At a charge of −1, it has 2 Zn at 2.03 Å, where S had 4 Zn at 2.33 to 2.39 Å (of which 2 Zn are now 2.54 to 3.20 Å away), and lies 1.1 Å off the site, and one Zn atom has moved 0.9 Å towards the defect's site.", "HSE06 often makes so wide a gap too narrow, by a few tenths of an eV or, in the widest, by over 2 eV, so levels may lie further from one edge or both than is given, and one just inside the true gap may be missed."]}, "run_times": {"this_property": ["Our DFT code, r²SCAN single point (8 atoms, 64 k-points): 6 s on 4 vCPUs (Intel Xeon Platinum 8488C).", "Our DFT code, HSE06 single point (8 atoms, 64 k-points): 29 s on 16 vCPUs (AMD EPYC).", "Our DFT code, r²SCAN single point with band energies (8 atoms, 121 k-points, bands at 4 k-points): 11 s on 4 vCPUs (Intel Xeon Platinum 8488C).", "Our DFT code, r²SCAN DFPT Γ-point phonons, permittivity and Born charges with their ground state (8 atoms, 100 k-points, further k-points of its own for the field's response): 3.2 min on 4 vCPUs (AMD EPYC 7R32).", "pydefect, finite-size charge corrections, 16 runs: 2 to 3 s each on 4 vCPUs (AMD EPYC), summing to 39 s.", "Its runs, timed or not, include those on the perfect crystal, and the semilocal search for the defect's structures."]}}